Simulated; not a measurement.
{"title": "The residual resistivity of Ta (bcc) with N between the sites, 6.0 for each 100 of all its sites", "composition, at.%": {"Ta": 94.3, "N": 5.7}, "the perfect crystal": "Ta (bcc), Im-3m (229)", "series": ["The residual resistivity of Ta (bcc) with N between the sites", "The residual resistivity of Ta (bcc) with defects, about 6 for each 100 of all the crystal's sites", "The residual resistivity of conductors with N between the sites, about 6 for each 100 of all the crystal's sites"], "method": "The Kubo–Greenwood formula, summed by our own script on the levels and velocities of plane-wave PAW DFT in VASP 6.6.1, in r²SCAN, PBEsol and LDA, all on structures that PBEsol relaxed at 520 eV on 2×2×2 k-points. Each method has one self-consistent run on each cell, on 8 other inequivalent k-points, at 400 eV, with a Gaussian smearing of 0.1 eV and the PBE PAW datasets N and Ta. The runs have no spin, and no moments were tried. A periodic cell conducts perfectly by itself, so each one's conductivity, as a mean over directions, was summed with an added scattering rate η of 0.1 to 0.5 eV (a Lorentzian's half width), and fitted to 1/(ρ + aη) + cη. The result is the cells' mean ρ, and the extrapolation is our own. The atoms are at rest, so it leaves out phonons, as well as grain boundaries, surfaces, spin–orbit coupling and localisation beyond the cell.", "structures found by": "Three supercells of different shapes each had 200 Ta sites. In each, 12 N atoms were put at random, but at least 2.45 Å apart, on images of one place. That place is the lowest that the learned potential PET-MAD found for a lone one, by relaxing it from 3 holes and points between neighbours. Each cell was shaken and relaxed on PET-MAD, and PBEsol then relaxed its atoms and its cell. The disorder is frozen in, and wasn't annealed. We didn't calculate whether the crystal would hold so much, or would hold it in this form, so a real film may instead have other defects, clusters or a second phase.", "our tests": "We compared about 680 of our results with about 3 defects for each 100 sites, in PBEsol, with the dilute limit by another method and program, which they needn't match exactly. In hosts with ample carriers, about 530 defects with no spin gave a median of 0.99 times that limit, with four fifths between 0.78 and 1.22 times, and all between 0.3 and 2.5. Another 70 weak scatterers, whose limit is under 5 µΩ·cm, gave 0.8 to 2.3 times, and 34 that were run with spin 0.2 to 1.9. In semimetals and other hosts with few carriers, 46 gave 0.1 to 3.3 times. That leaves out the cases that we call unresolved and ten whose guests lay in another place, and no larger amount was compared. The functionals share these errors, so their spread is no bound on them.", "lab check": "This method narrowly passed its lab check on crystals. r²SCAN (or PBEsol, for three with moments) was off by a factor of 1.32 on average, where our limit for passing is 1.35, against the measured residual resistivities of 21 crystals with 2 to 26% of vacancies or solutes. It gave 0.6 to 1.3 times the measured value, but 3.5 times for one nitride whose perfect crystal is unstable. It put in the right order all ten pairs that differ only in amount, and whose measured values differ by over 20%. None had interstitials or exchanged atoms, and none was of NiAl, TiN, Ru, Mo, Rh or Ir.", "results": {"r²SCAN": {"the residual resistivity, in µΩ·cm": 29.1, "the same from each cell alone, µΩ·cm": [29.8, 28.4, 29.2], "the same from η of 0.2 to 0.6 eV, µΩ·cm": 29.9, "the same for the perfect crystal, which should give zero, µΩ·cm": 0.0, "states at the Fermi level, per eV and atom": 0.98, "the perfect crystal's states there": 1.2}, "PBEsol": {"the residual resistivity, in µΩ·cm": 27.7, "the same from each cell alone, µΩ·cm": [28.3, 27.4, 27.4], "the same from η of 0.2 to 0.6 eV, µΩ·cm": 28.5, "the same for the perfect crystal, which should give zero, µΩ·cm": 0.0, "states at the Fermi level, per eV and atom": 1.0, "the perfect crystal's states there": 1.3}, "LDA": {"the residual resistivity, in µΩ·cm": 27.3, "the same from each cell alone, µΩ·cm": [28.0, 27.2, 26.7], "the same from η of 0.2 to 0.6 eV, µΩ·cm": 28.1, "the same for the perfect crystal, which should give zero, µΩ·cm": 0.0, "states at the Fermi level, per eV and atom": 1.0, "the perfect crystal's states there": 1.3}}, "the methods' range, as % of their mean": 6, "the resistivity over the number of defects for each 100 of all the sites, µΩ·cm": {"r²SCAN": 4.9, "PBEsol": 4.6, "LDA": 4.5}, "each element's rough share of the states at the Fermi level within the atoms' spheres, in r²SCAN, %": {"Ta": 100, "N": 0}, "the relaxed cells, in PBEsol": {"density, g/cm³": 16.8, "the perfect crystal's density, g/cm³": 17.1, "swelling over the perfect crystal with as many sites, % by volume (unsure by 0.5 points or more)": 2.3, "a guest's mean number of host atoms within 1.25 times its distance from the second nearest": {"Ta": 6.0}, "the largest principal strain of any cell against the perfect crystal, at equal volumes, % (unsure by up to 2 points)": 0.9, "rms move of the atoms from their sites, Å": 0.16, "shortest and typical distance from an atom of the first element to the nearest of the second, Å": {"N–N": [2.93, 4.15], "N–Ta": [1.93, 2.02], "Ta–Ta": [2.59, 2.77]}}, "the first cell": {"vectors, Å": [[-3.307, -6.565, -13.183], [3.312, -13.113, 6.581], [-14.94, -1.638, 4.956]], "atoms, Å": [["N", -3.33, -14.75, -1.58], ["N", -16.6, -13.1, -4.85], ["N", -1.63, -9.84, -0.01], ["N", -16.58, -8.26, -4.92], ["N", -11.59, -6.57, -8.28], ["N", -6.64, -8.19, 1.63], ["N", -9.97, -9.8, -1.7], ["N", -11.56, -14.75, 6.64], ["N", -3.3, -14.72, 1.6], ["N", -5.02, -9.84, -4.89], ["N", -11.6, -8.2, 6.58], ["N", -4.97, -13.25, -6.62], ["Ta", -9.87, -19.7, -3.25], ["Ta", -8.32, -18.04, -4.99], ["Ta", -6.66, -16.45, -6.63], ["Ta", -6.71, -19.68, -3.27], ["Ta", -5.01, -18.04, -4.95], ["Ta", -3.31, -16.43, -6.54], ["Ta", -1.6, -14.86, -8.17], ["Ta", -1.74, -18.03, -4.92], ["Ta", -15.03, -14.64, -4.58], ["Ta", -13.35, -13.2, -6.61], ["Ta", -14.9, -18.08, -1.57], ["Ta", -13.25, -16.42, -3.23], ["Ta", -11.67, -14.77, -4.94], ["Ta", -10.01, -13.18, -6.67], ["Ta", -8.29, -11.5, -8.33], ["Ta", -6.6, -9.88, -9.87], ["Ta", -5.04, -8.27, -11.51], ["Ta", -13.24, -19.8, 0.09], ["Ta", -11.6, -18.06, -1.65], ["Ta", -10.04, -16.35, -3.36], ["Ta", -8.41, -14.81, -4.97], ["Ta", -6.99, -13.21, -6.65], ["Ta", -4.93, -11.6, -8.13], ["Ta", -3.26, -9.93, -9.84], ["Ta", -8.33, -17.67, -1.7], ["Ta", -6.68, -16.38, -3.4], ["Ta", -5.0, -14.79, -4.97], ["Ta", -2.96, -13.24, -6.47], ["Ta", -1.64, -11.34, -7.79], ["Ta", -5.04, -18.0, -1.66], ["Ta", -3.34, -16.34, -3.16], ["Ta", -1.57, -14.84, -4.82], ["Ta", 0.05, -16.47, -3.31], ["Ta", -16.6, -9.82, -6.5], ["Ta", -14.89, -8.25, -8.2], ["Ta", -14.98, -11.54, -4.88], ["Ta", -13.26, -9.98, -6.61], ["Ta", -11.58, -8.59, -8.29], ["Ta", -14.87, -14.79, -1.52], ["Ta", -13.24, -13.08, -3.2], ["Ta", -11.66, -11.55, -5.02], ["Ta", -9.87, -9.92, -6.65], ["Ta", -8.27, -8.23, -8.28], ["Ta", -6.71, -6.56, -9.87], ["Ta", -13.23, -16.45, 0.01], ["Ta", -11.64, -14.72, -1.64], ["Ta", -10.02, -13.1, -3.36], ["Ta", -8.31, -11.51, -5.01], ["Ta", -6.58, -9.86, -6.54], ["Ta", -5.05, -8.24, -8.19], ["Ta", -3.67, -6.61, -9.86], ["Ta", -11.57, -18.08, 1.61], ["Ta", -10.02, -16.34, -0.01], ["Ta", -8.38, -14.67, -1.69], ["Ta", -6.77, -13.1, -3.33], ["Ta", -4.99, -11.85, -5.0], ["Ta", -3.43, -9.76, -6.42], ["Ta", -16.59, -9.78, -3.31], ["Ta", -8.3, -18.01, 1.61], ["Ta", -6.72, -16.38, 0.03], ["Ta", -5.36, -14.73, -1.65], ["Ta", -3.31, -13.21, -3.14], ["Ta", -1.64, -11.46, -4.78], ["Ta", -3.34, -16.28, 0.01], ["Ta", -1.3, -14.75, -1.61], ["Ta", 0.07, -13.11, -3.3], ["Ta", 0.13, -16.44, 0.0], ["Ta", -14.56, -8.25, -4.95], ["Ta", -13.15, -6.55, -6.71], ["Ta", -14.88, -11.39, -1.53], ["Ta", -13.21, -9.87, -3.28], ["Ta", -11.6, -8.19, -5.04], ["Ta", -10.01, -6.54, -6.71], ["Ta", -13.26, -13.09, 0.02], ["Ta", -11.55, -11.39, -1.67], ["Ta", -9.95, -9.83, -3.7], ["Ta", -8.25, -8.12, -5.02], ["Ta", -6.7, -6.46, -6.63], ["Ta", -5.02, -4.88, -8.19], ["Ta", -13.23, -16.48, 3.24], ["Ta", -11.59, -14.76, 1.61], ["Ta", -10.0, -13.08, -0.01], ["Ta", -8.41, -11.37, -1.68], ["Ta", -6.61, -9.81, -3.38], ["Ta", -5.02, -7.81, -4.93], ["Ta", -3.3, -6.51, -6.62], ["Ta", -9.9, -16.44, 3.24], ["Ta", -8.33, -14.72, 1.65], ["Ta", -6.76, -13.0, -0.01], ["Ta", -5.1, -11.51, -1.7], ["Ta", -3.45, -9.83, -3.32], ["Ta", -1.67, -8.15, -4.92], ["Ta", -6.68, -16.41, 3.32], ["Ta", -5.34, -14.7, 1.65], ["Ta", -3.33, -13.18, 0.01], ["Ta", -1.63, -11.42, -1.58], ["Ta", -0.02, -9.81, -3.28], ["Ta", -1.26, -14.72, 1.64], ["Ta", 0.16, -13.06, -0.01], ["Ta", 1.8, -14.68, 1.67], ["Ta", -16.55, -6.66, -3.36], ["Ta", -14.89, -8.18, -1.65], ["Ta", -13.2, -6.54, -3.31], ["Ta", -13.3, -9.82, -0.01], ["Ta", -11.55, -8.25, -1.68], ["Ta", -9.93, -6.53, -3.36], ["Ta", -8.32, -4.89, -4.95], ["Ta", -13.23, -13.12, 3.22], ["Ta", -11.66, -11.52, 1.65], ["Ta", -10.03, -9.86, 0.3], ["Ta", -8.4, -8.23, -1.68], ["Ta", -6.68, -6.45, -3.25], ["Ta", -4.95, -4.86, -4.93], ["Ta", -11.56, -14.77, 4.61], ["Ta", -9.91, -13.09, 3.28], ["Ta", -8.3, -11.48, 1.69], ["Ta", -6.67, -9.73, 0.07], ["Ta", -5.03, -8.12, -1.68], ["Ta", -3.29, -6.48, -3.27], ["Ta", -1.62, -4.89, -4.97], ["Ta", -10.0, -16.31, 6.59], ["Ta", -8.3, -14.74, 4.95], ["Ta", -6.7, -13.05, 3.35], ["Ta", -5.03, -11.49, 1.69], ["Ta", -3.64, -9.91, -0.06], ["Ta", -1.67, -8.27, -1.58], ["Ta", -4.99, -14.73, 4.93], ["Ta", -3.29, -13.17, 3.18], ["Ta", -1.59, -11.41, 1.57], ["Ta", 0.39, -9.84, 0.0], ["Ta", -1.66, -14.75, 4.93], ["Ta", 0.06, -13.07, 3.35], ["Ta", -13.12, -13.18, 6.67], ["Ta", -14.87, -4.93, -1.66], ["Ta", -14.99, -8.18, 1.61], ["Ta", -13.3, -6.51, -0.03], ["Ta", -11.61, -4.92, -1.67], ["Ta", -13.31, -9.84, 3.19], ["Ta", -11.72, -8.13, 1.6], ["Ta", -10.02, -6.5, -0.07], ["Ta", -8.3, -4.9, -1.67], ["Ta", -6.63, -3.17, -3.4], ["Ta", -11.58, -11.48, 4.94], ["Ta", -9.97, -9.9, 3.3], ["Ta", -8.65, -8.11, 1.68], ["Ta", -6.65, -6.6, 0.04], ["Ta", -4.98, -4.88, -1.65], ["Ta", -3.24, -3.29, -3.24], ["Ta", -11.59, -14.74, 8.66], ["Ta", -10.0, -13.17, 6.64], ["Ta", -8.3, -11.47, 4.99], ["Ta", -6.65, -9.76, 3.23], ["Ta", -4.63, -8.17, 1.67], ["Ta", -3.27, -6.52, -0.03], ["Ta", -1.65, -4.93, -1.64], ["Ta", -8.31, -14.74, 8.27], ["Ta", -6.67, -13.12, 6.61], ["Ta", -4.98, -11.5, 4.94], ["Ta", -3.26, -9.93, 3.31], ["Ta", -1.6, -8.3, 1.59], ["Ta", -0.01, -6.6, -0.05], ["Ta", -3.32, -13.12, 6.56], ["Ta", -1.66, -11.48, 4.91], ["Ta", 0.05, -9.83, 3.3], ["Ta", -0.06, -13.12, 6.62], ["Ta", 1.62, -11.45, 5.04], ["Ta", -14.94, -4.9, 1.68], ["Ta", -13.36, -6.51, 3.24], ["Ta", -11.65, -4.87, 1.6], ["Ta", -9.98, -3.26, -0.02], ["Ta", -13.17, -9.77, 6.63], ["Ta", -11.61, -8.22, 4.55], ["Ta", -10.01, -6.45, 3.26], ["Ta", -8.31, -4.91, 1.58], ["Ta", -6.62, -3.28, -0.03], ["Ta", -11.59, -11.47, 8.34], ["Ta", -10.04, -9.77, 6.62], ["Ta", -8.34, -8.2, 4.91], ["Ta", -6.64, -6.62, 3.2], ["Ta", -4.94, -4.93, 1.63], ["Ta", -3.32, -3.29, 0.03], ["Ta", -1.68, -1.66, -1.55], ["Ta", -9.9, -13.09, 10.0], ["Ta", -8.31, -11.49, 8.25], ["Ta", -6.7, -9.87, 6.56], ["Ta", -5.02, -8.28, 4.87], ["Ta", -3.22, -6.55, 3.33], ["Ta", -1.6, -4.95, 1.68], ["Ta", -0.03, -3.29, 0.01], ["Ta", -1.62, -8.19, 5.0], ["Ta", 0.11, -6.51, 3.36], ["Ta", -13.25, -3.31, 3.4], ["Ta", -13.19, -6.65, 6.32], ["Ta", -11.62, -4.89, 4.9], ["Ta", -9.99, -3.32, 3.23], ["Ta", -8.27, -1.66, 1.6], ["Ta", -8.3, -4.98, 4.9], ["Ta", -6.59, -3.36, 3.23], ["Ta", -5.0, -1.65, 1.64], ["Ta", -3.33, -6.6, -13.09]]}, "run_times": ["relaxations with the learned potential PET-MAD, and not DFT, 5 runs (55 to 212 atoms): 25 to 104 s each on 4 vCPUs (AMD EPYC).", "PBEsol relaxation, in VASP, 7 runs (200 to 212 atoms): 515 to 4,890 s each on 32 vCPUs (AMD EPYC).", "r²SCAN single point with optical matrix elements, in VASP, 6 runs (200 to 212 atoms): 2,791 to 5,359 s each on 32 vCPUs (AMD EPYC, Intel Xeon).", "PBEsol single point with optical matrix elements, in VASP, 6 runs (200 to 212 atoms): 971 to 2,559 s each on 32 vCPUs (AMD EPYC, Intel Xeon).", "LDA single point with optical matrix elements, in VASP, 6 runs (200 to 212 atoms): 1,399 to 3,214 s each on 32 vCPUs (AMD EPYC)."]}